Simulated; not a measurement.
{"formula": "C2H2Cl2Cu2N3", "space_group": "Pnna", "property": "band gap and magnetic moments under pressure", "method": {"name": "r²SCAN+rVV10, from cells of slightly less and more volume with the shape and atoms relaxed, at 0 K", "program": "dft", "known_error": "In our tests of r²SCAN on nine mostly stiff crystals without moments, the gap's dE/d ln V was on average 1.0 eV from the measured one and its dE/dP 7 meV per GPa, though a soft crystal's error per GPa can be many times that, and those tests say nothing of a magnet's slopes."}, "notes": ["The remaining notes are on the crystal's structure and ground state.", "r²SCAN binds monovalent Cu in halides too weakly against divalent Cu and the metal, by 0.3 to 0.5 eV for each Cu atom in our tests against measurement. So it makes the real CuCl, CuBr and CuI unstable, and halides with less Cu too stable.", "Without a U, the gap in r²SCAN+rVV10 of a compound with moments on an open d shell can be several times too narrow.", "r²SCAN+rVV10 can choose the wrong magnetic order, or give one to a crystal that really has none."], "caution": "Some of these results are doubtful; see the notes after them.", "structure": {"cell": {"a": 6.747, "b": 6.928, "c": 12.105}, "sites": [["Cu", "4a", 0, 0, 0], ["Cu", "4c", 0.25, 0, 0.4668], ["C", "8e", 0.0932, 0.0089, 0.2399], ["N", "4c", 0.25, 0, 0.3087], ["N", "8e", 0.1494, 0.0055, 0.1354], ["H", "8e", 0.0591, 0.5174, 0.7663], ["Cl", "8e", 0.2111, 0.2491, 0.9217]], "relaxed_in": "r²SCAN+rVV10", "starting_structure": "a measured one from the Crystallography Open Database"}, "values": {"gap_slope_with_pressure_meV_per_GPa": 7.0, "gap_slope_with_log_volume_eV": -0.24, "least_direct_gap_slope_with_log_volume_eV": 0.07, "log_moment_slope_with_log_volume": 0.1, "hydrostatic_bulk_modulus_GPa": 34.4}, "ground_state": {"method": "r²SCAN+rVV10", "program": "dft", "energy_above_hull_meV_per_atom": 143, "band_gap_eV": 0.36, "magnetic_order": "ferromagnetic", "kind_of_order_is_decided_in_this_method": false}, "notes_on_the_results": {"notes": ["With 1% less and more volume (steps of 0.01 in ln V), and the shape and atoms relaxed, in the same magnetic order, the pressure changes by +0.35 and −0.34 GPa, which is a bulk modulus of 34.4 GPa. Each 1% of volume changes a by 0.40%, b by 0.38% and c by 0.22%.", "The r²SCAN+rVV10 gap changes by +3 meV when squeezed and by −2 meV when stretched, so dE/d ln V is −0.24 eV and dE/dP is 7.0 meV per GPa.", "The least direct gap changes by −1 meV when squeezed and by 0 meV when stretched, so its dE/d ln V is 0.07 eV and its dE/dP is −2.2 meV per GPa.", "The integral of the spin density's size, which is 0.10 μB per atom, changes by −0.09% when squeezed and by +0.10% when stretched, so d ln m/d ln V is 0.10. The net moment doesn't change.", "A slope of under 1 eV in the volume is within the method's error, so even its sign is unsure.", "The remaining notes are on the crystal's structure and ground state.", "The magnetic order is undecided, since the lowest states are too close to rank with confidence."]}, "run_times": {"this_property": ["r²SCAN+rVV10 relaxation in a fixed cell, 6 runs (44 atoms, 64 k-points, spin-polarised): from 49 s (1 step) to 4.0 min (7 steps) on 16 vCPUs (Intel Xeon), summing to 16 min.", "r²SCAN+rVV10 single point with band energies, 3 runs (44 atoms, 64 k-points, bands at 34 k-points, spin-polarised): 25 s to 2.3 min each on 16 vCPUs, summing to 4.8 min.", "Together these used 5.4 vCPU-hours."]}}